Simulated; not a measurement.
{"fragment": "Ti(CH3CH(CH3)OH)(CH3CH(CH3)O)2(NH2)", "formula": "TiC9H24NO3", "face": "TiN(100)", "about": "Part of a network of reactions for the thermal atomic layer deposition of TiN on itself. The slab was cut from the crystal at rev-vdW-DF2's lattice (a = 4.230 Å), and is 6.4 Å thick, with its lowest 50% of atoms held and N and Ti outermost. In rev-vdW-DF2 it had the lowest surface energy of 6 endings with the film's own formula, of 6 low-index faces that aren't polar, each in its smallest cell. In rev-vdW-DF2's tests of this slab with Cl, CO and an adatom, a finer k-mesh than the energies' moved an energy of adsorption by up to 0.03 eV (1.4%), a wider cell (where the site was the same) by 0.010 eV (0.5%), and more held layers by 0.12 eV (6.2%), where the percentages are of those energies' mean size. Its low work function can bring the program's warning of density in the vacuum, but 7.5 Å more vacuum moved the energies of NH₃, NH₂ and Br by under 0.001 eV (0.1% of their binding). Vibrations are taken on a rigid slab, so by the reduced mass the stretch of a bond to one of its N, other than H's, can be a quarter or more too low.", "method": "Plane-wave PAW DFT. rev-vdW-DF2 made the structures and vibrations, from starts that learned potentials proposed, and r²SCAN+rVV10, optB88-vdW and RPBE are single points on those structures. optB88-vdW is close kin to rev-vdW-DF2, so their agreement shows little, and RPBE has no dispersion, so it binds large fragments too weakly. A star marks what is adsorbed. Each fragment is alone in its cell on a clean face, where a film that grows is crowded and rough. Energies are electronic, with no zero-point energy unless they say so. The slab is Ti60N60, with its lowest 60 atoms held, in a cell of 1.34 nm² by 25 Å, with a dipole correction. Its k-mesh is 2×2 shifted for structures and 2×2 shifted for energies, which are extrapolated from a Gaussian smearing of 0.2 eV. Each energy had a search for lower electronic states. rev-vdW-DF2's also tested for a magnet, and the other methods have spin only where it found one. Free molecules and solids were relaxed in rev-vdW-DF2 too, in cells and meshes of their own, and each method has one cutoff for them and the slab. Atoms count as bonded within 1.22 times the sum of their covalent radii plus 0.1 Å, and hollows of different stacking aren't told apart. Wavenumbers are with the slab held still, so by the reduced mass the stretch of a bond to one of its atoms is too low, by up to about half where that atom is much the lighter.", "search": "The learned potential PET-MAD relaxed 112 starts, which were made by docking it at random sites. It then tried 96 changes to the lowest. Another learned potential relaxed 144 more starts. DFT relaxed 4 of the proposed structures.", "known_errors": ["Against 9 binding energies of H, O and small molecules on Ru, Rh and Ir, derived from measurements, the mean absolute error was 0.33 eV (29% of the mean size) in rev-vdW-DF2, 0.49 (43%) in r²SCAN+rVV10, 0.33 (29%) in optB88-vdW and 0.29 (25%) in RPBE. In rev-vdW-DF2, all of them were too strong. RPBE's error is mostly that of NH₃ and two alkanes, which it binds too weakly or not at all. In rev-vdW-DF2, 7 differences between them of over 0.2 eV (0.61 on average) were 25% off, and 100% had the right sign. So rev-vdW-DF2 missed our pass mark (0.2 eV and 25%, with differences under 50% off and 85% right in sign). Trends between faces are barely tested. No measured case had a halogen, a precursor or a large ligand, or was on Mo or a compound.", "In all 26 whole reactions that were checked against tabulated enthalpies (of metal halides, carbonyls and RuO₄), all four methods put the way from the gaseous precursor to the film too far uphill, by a mean 1.6 to 1.9 eV a molecule (47% to 57% of the mean size). Their spread doesn't show this error, and how it's shared among the steps is unknown.", "A random 75 early fragments were searched again, about three times as hard and from another seed. In rev-vdW-DF2 that found a state over 0.1 eV lower (3% of a mean formation energy) in 6 of them, by at most 0.8 eV. The larger ones among them had had about 50 to 65 starts on PET-MAD, where later ones have 112."], "first_starts_that_became_something_else_on_PET-MAD": {"Ti(CH3CH(CH3)O)2(NH2)* + CH3CH(CH3)OH*": 14, "Ti(CH3CH(CH3)O)3(NH2)* + H*": 2, "TiH(CH3CH(CH3)O)3(NH2)*": 1}, "formation_energy_eV": {"reaction": "Ti(solid) + 9 CH4(g) + 3 H2O(g) + NH3(g) → Ti(CH3CH(CH3)OH)(CH3CH(CH3)O)2(NH2)* + 10.5 H2(g)", "rev-vdW-DF2": 0.26, "r²SCAN+rVV10": 0.39, "optB88-vdW": -0.4, "RPBE": 5.2, "range": "5.60 eV, 358% of their mean size (0.79 eV without RPBE)", "signs": "differ"}, "in_rev-vdW-DF2": {"bonded": "Ti to 1 N and 4 Ti; O to 1 Ti (×3); N to 1 Ti", "bonds_to_the_slab_Å": {"Ti1–N(s)": [1.92], "Ti1–Ti(s)": [2.9, 2.93, 2.93, 3.08], "O12–Ti(s)": [2.36], "O24–Ti(s)": [2.17], "O35–Ti(s)": [2.2], "N36–Ti(s)": [2.2]}, "own_bonds_Å": {"C2–C6": 1.51, "C6–C8": 1.52, "Ti1–O12": 2.28, "C6–O12": 1.48, "C14–C18": 1.53, "C18–C20": 1.53, "Ti1–O24": 1.98, "C18–O24": 1.43, "C25–C29": 1.53, "C29–C31": 1.53, "Ti1–O35": 1.96, "C29–O35": 1.43, "Ti1–N36": 2.04}, "bader_charge_e": -0.2, "bader_charges_e": {"Ti1": 1.83, "C2": 0.02, "C6": 0.41, "C8": 0.02, "O12": -1.15, "C14": 0.01, "C18": 0.53, "C20": 0.01, "O24": -1.18, "C25": 0.01, "C29": 0.52, "C31": 0.01, "O35": -1.17, "N36": -1.24}, "work_function_eV": {"clean": 3.18, "with_it": 2.28}, "d_band_centre_of_the_bonded_atoms_when_clean_eV": 0.79, "largest_move_of_a_slab_atom_Å": 0.17, "wavenumbers_cm-1": "45 54 57 63 70 88 96 107 110 125 132 144 148 168 173 192 201 205 211 214 219 240 249 263 284 286 330 333 356 372 403 409 451 479 487 493 501 521 524 535 595 606 639 778 818 822 888 891 894 907 908 916 923 930 941 1090 1097 1102 1106 1110 1111 1142 1145 1152 1257 1296 1297 1305 1309 1317 1329 1332 1347 1350 1352 1367 1377 1417 1420 1423 1428 1431 1435 1437 1439 1443 1451 1455 1460 1469 2816 2818 2919 2928 2931 2934 2936 2936 2938 2993 2995 3001 3004 3004 3006 3007 3011 3012 3015 3019 3021 3194 3363 3455", "poses_and_their_eV_above_it_on_the_structures_mesh": [["Ti to 1 N and 4 Ti; O to 1 Ti (×3); N to 1 Ti", 0.0], ["Ti to 1 N and 4 Ti; O to 1 Ti (×3); N to 1 Ti", 0.08]], "structure_Å": "Ti1 0.00 0.00 1.95; C2 3.60 -0.45 3.41; H3 4.56 -0.66 3.89; H4 2.99 0.15 4.10; H5 3.77 0.15 2.51; C6 2.91 -1.75 3.07; H7 3.57 -2.37 2.44; C8 2.44 -2.53 4.28; H9 1.75 -1.94 4.90; H10 3.31 -2.81 4.90; H11 1.94 -3.47 3.99; O12 1.75 -1.44 2.22; H13 1.29 -2.29 1.94; C14 -1.49 -3.79 3.30; H15 -0.46 -3.91 3.68; H16 -2.18 -4.25 4.03; H17 -1.60 -4.31 2.35; C18 -1.82 -2.31 3.13; H19 -2.86 -2.21 2.76; C20 -1.70 -1.57 4.47; H21 -2.37 -2.01 5.21; H22 -1.95 -0.50 4.36; H23 -0.67 -1.65 4.85; O24 -0.96 -1.72 2.16; C25 2.50 3.24 3.33; H26 2.48 4.09 4.03; H27 3.20 2.48 3.71; H28 2.87 3.60 2.36; C29 1.10 2.64 3.17; H30 0.42 3.44 2.81; C31 0.58 2.12 4.51; H32 1.24 1.33 4.90; H33 -0.44 1.71 4.41; H34 0.54 2.93 5.25; O35 1.10 1.61 2.19; N36 -1.73 1.06 2.17; H37 -1.72 2.02 2.50; H38 -2.59 0.61 2.50; Ti(s) -1.80 1.10 -0.03; Ti(s) 1.21 1.83 0.00; Ti(s) -1.05 -1.90 -0.01; Ti(s) 1.98 -1.14 -0.11; N(s) 0.09 -0.04 0.04"}, "run_times": ["a search for a fragment's poses with the learned potential PET-MAD (158 atoms): 1,405 s on 16 vCPUs (Intel Xeon).", "relaxations with a learned potential, and not DFT (158 atoms): 60 s on one shared H100.", "rev-vdW-DF2 relaxation of a slab, 5 runs (120 to 158 atoms): 53 to 874 s each on 16 vCPUs (AMD EPYC, Intel Xeon).", "rev-vdW-DF2 single point on a slab, with a search for lower electronic states, 3 runs (120 to 158 atoms): 85 to 949 s each on 16 vCPUs (AMD EPYC, Intel Xeon).", "r²SCAN+rVV10 single point on a slab, with a search for lower electronic states, 2 runs (120 to 158 atoms): 297 to 577 s each on 16 vCPUs (Intel Xeon).", "optB88-vdW single point on a slab, with a search for lower electronic states, 2 runs (120 to 158 atoms): 63 to 67 s each on 16 vCPUs (AMD EPYC).", "RPBE single point on a slab, with a search for lower electronic states, 2 runs (120 to 158 atoms): 45 to 116 s each on 16 vCPUs (Intel Xeon).", "rev-vdW-DF2 force constants of an adsorbate by finite differences in the DFT code, 7 runs (158 atoms): 786 to 1,579 s each on 16 vCPUs (AMD EPYC, Intel Xeon)."]}